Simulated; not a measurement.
{"formula": "Hf5ZrRu4", "space_group": "P4/mmm", "property": "core-level shift in X-ray photoemission", "of": {"line": "Ru 3d", "reference": "ruthenium, in space group 194"}, "method": {"name": "r²SCAN without spin–orbit coupling, with a core electron lifted to the Fermi level on one atom in a supercell of 80 atoms, and the valence electrons relaxed (ΔSCF). Our own script subtracts the reference crystal's result", "program": "VASP 6.6.1", "known_error": "In our tests on 43 lines of metals it missed the measured shifts by 0.3 eV on average, and Pd's and Pt's in intermetallics were about 0.6 too high."}, "notes": ["The sites of Ru are numbered as the structure lists them, and a value without a site is the mean over its atoms.", "A positive shift is a higher binding energy than the reference's. The initial-state part is from the level's depth in the ground state, and the screening part is positive where the hole is screened less well than in the reference. Satellites, vibrations and surfaces are left out.", "The level's depth is from the crystal's own cell, and the screening part from two runs of the supercell with the same settings, with the hole and without. There the hole's atom is a species of its own, and the others may have softer PAW files.", "The reference was calculated at its measured structure."], "values": {"binding_energy_from_the_fermi_level_eV": 279.85, "binding_energy_shift_eV": -0.15, "initial_state_part_eV": -0.44, "screening_part_eV": 0.29, "binding_energy_from_the_fermi_level_by_site_eV": {"Ru1": 279.91, "Ru2": 279.8}, "binding_energy_shift_by_site_eV": {"Ru1": -0.09, "Ru2": -0.2}, "initial_state_part_by_site_eV": {"Ru1": -0.4, "Ru2": -0.47}, "screening_part_by_site_eV": {"Ru1": 0.31, "Ru2": 0.26}, "counted_from": "the Fermi level", "reference_counted_from": "the Fermi level"}, "structure": {"cell": {"a": 3.234, "c": 17.154}, "sites": [["Hf", "1a", 0, 0, 0], ["Hf", "2g", 0, 0, 0.1886], ["Hf", "2g", 0, 0, 0.3764], ["Zr", "1d", 0.5, 0.5, 0.5], ["Ru", "2h", 0.5, 0.5, 0.0941], ["Ru", "2h", 0.5, 0.5, 0.2822]], "relaxed_in": "r²SCAN", "starting_structure": "a calculated one from the Alexandria database"}, "ground_state": {"method": "r²SCAN", "program": "our DFT code", "energy_above_hull_meV_per_atom": 23, "magnetic_order": "none"}, "run_times": {"this_property": ["VASP, r²SCAN ground state with its core levels, 2 runs: 35 s (2 atoms, 9,216 k-points) and 6.5 min (10 atoms, 484 k-points) on 16 vCPUs.", "VASP, r²SCAN ΔSCF core-level binding energy from a ground state and a core-hole run, 3 runs: from 7.2 min (36 atoms, 4×4×4 k-mesh) to 46 min (80 atoms, 18 k-points) on 16 vCPUs, summing to 95 min.", "Together these used 27 vCPU-hours.", "Its runs, timed or not, include those on its reference."]}}